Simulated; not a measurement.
{"formula": "Sr4CoSbO8", "space_group": "Cmmm", "property": "infrared spectrum", "method": {"name": "r²SCAN+U (U = 2.3 eV on Co), from the harmonic vibrations at Γ and the Born charges, with those charges from Berry phases, and with the electronic permittivity in HSE06", "program": "dft", "known_error": "In our tests of r²SCAN on 200 measured infrared and Raman lines of 41 crystals, half of the frequencies were within 1.6% and nine in ten within 7%, soft ones worst, but no intensity was compared with a measurement; none of those tests was on a magnet."}, "notes": ["In our tests HSE06's electronic permittivity was 5% below the measured one in MnO, and 7 to 25% below PBEsol+U's in four oxides.", "By symmetry, the optical modes are 6Ag + 5B1g + 2B2g + 5B3g, seen in Raman spectra alone; 7B1u + 6B2u + 7B3u, seen in infrared spectra alone; and Au, seen in neither.", "Only a few kinds of bond are examined in naming a mode's motion, so it may also stretch others.", "The magnetic order has less symmetry than the atoms, and the modes are averaged over its domains, so any splitting that it causes is left out.", "The lines are at their harmonic, transverse frequencies, and a negative one is imaginary. Stability away from Γ wasn't calculated. Intensities are areas, averaged over directions and for a mole of the formula as it's written. A relative one has the largest as 100, and is null where symmetry forbids the line. Brackets give the direction of the field that is absorbed. Only the main shares of the kinetic energy are given.", "The values leave out spin–orbit coupling.", "The remaining notes are on the crystal's structure and ground state.", "In our tests on oxides, the gap in r²SCAN with a U missed measured ones by 0.5 eV on average, and was about as often too wide as too narrow.", "r²SCAN+U can choose the wrong magnetic order, or give one to a crystal that really has none."], "caution": "Some of these results are doubtful; see the notes after them.", "structure": {"cell": {"a": 5.641, "b": 12.405, "c": 5.635}, "sites": [["Sr", "4i", 0, 0.3553, 0], ["Sr", "4j", 0, 0.142, 0.5], ["Co", "2a", 0, 0, 0], ["Sb", "2c", 0.5, 0, 0.5], ["O", "4i", 0, 0.1568, 0], ["O", "4j", 0, 0.3383, 0.5], ["O", "8o", 0.2547, 0, 0.2549]], "relaxed_in": "r²SCAN+U (U = 2.3 eV on Co)", "starting_structure": "a calculated one, made by putting other elements into a structure from the Materials Project or the Crystallography Open Database and relaxing it with the learned potential PET-OMat"}, "values": {"infrared_active_lines": 20, "strongest_line_cm-1": 359, "its_intensity_km_per_mol": 2255, "total_intensity_km_per_mol": 10523, "highest_polar_longitudinal_frequency_cm-1": 747, "lines": [{"frequency_cm-1": -12, "symmetry": "B3g", "relative_intensity": null, "raman_active": true, "kinetic_energy": "O 67%, Sr 33%"}, {"frequency_cm-1": 69, "symmetry": "B1g", "relative_intensity": null, "raman_active": true, "kinetic_energy": "Sr 60%, O 40%"}, {"frequency_cm-1": 91, "symmetry": "B3u (∥ a)", "relative_intensity": 8, "raman_active": false, "kinetic_energy": "Sr 82%"}, {"frequency_cm-1": 102, "symmetry": "B1u (∥ c)", "relative_intensity": 14, "raman_active": false, "kinetic_energy": "Sr 73%, O 19%"}, {"frequency_cm-1": 108, "symmetry": "B3g", "relative_intensity": null, "raman_active": true, "kinetic_energy": "Sr 89%"}, {"frequency_cm-1": 110, "symmetry": "B2g", "relative_intensity": null, "raman_active": true, "kinetic_energy": "O 100%"}, {"frequency_cm-1": 110, "symmetry": "B1g", "relative_intensity": null, "raman_active": true, "kinetic_energy": "Sr 90%"}, {"frequency_cm-1": 138, "symmetry": "B2u (∥ b)", "relative_intensity": 0, "raman_active": false, "kinetic_energy": "Sr 90%"}, {"frequency_cm-1": 140, "symmetry": "B3u (∥ a)", "relative_intensity": 26, "raman_active": false, "kinetic_energy": "Sr 54%, O 30%"}, {"frequency_cm-1": 140, "symmetry": "B3g", "relative_intensity": null, "raman_active": true, "kinetic_energy": "Sr 76%, O 24%"}, {"frequency_cm-1": 144, "symmetry": "B1u (∥ c)", "relative_intensity": 21, "raman_active": false, "kinetic_energy": "Sr 61%, O 25%"}, {"frequency_cm-1": 173, "symmetry": "Ag", "relative_intensity": null, "raman_active": true, "kinetic_energy": "Sr 100%"}, {"frequency_cm-1": 192, "symmetry": "B1g", "relative_intensity": null, "raman_active": true, "kinetic_energy": "O 53%, Sr 47%"}, {"frequency_cm-1": 197, "symmetry": "B2u (∥ b)", "relative_intensity": 19, "raman_active": false, "kinetic_energy": "Sr 47%, Sb 27%, O 18%"}, {"frequency_cm-1": 208, "symmetry": "Ag", "relative_intensity": null, "raman_active": true, "kinetic_energy": "Sr 100%"}, {"frequency_cm-1": 212, "symmetry": "B3u (∥ a)", "relative_intensity": 0, "raman_active": false, "kinetic_energy": "O 69%, Co 16%"}, {"frequency_cm-1": 230, "symmetry": "B1u (∥ c)", "relative_intensity": 12, "raman_active": false, "kinetic_energy": "O 72%"}, {"frequency_cm-1": 231, "symmetry": "B3u (∥ a)", "relative_intensity": 15, "raman_active": false, "kinetic_energy": "O 65%, Co 23%"}, {"frequency_cm-1": 240, "symmetry": "B2u (∥ b)", "relative_intensity": 0, "raman_active": false, "kinetic_energy": "Co 61%, Sb 23%"}, {"frequency_cm-1": 245, "symmetry": "B1u (∥ c)", "relative_intensity": 5, "raman_active": false, "kinetic_energy": "O 45%, Co 44%"}, {"frequency_cm-1": 255, "symmetry": "B3g", "relative_intensity": null, "raman_active": true, "kinetic_energy": "O 99%"}, {"frequency_cm-1": 256, "symmetry": "B1g", "relative_intensity": null, "raman_active": true, "kinetic_energy": "O 98%"}, {"frequency_cm-1": 290, "symmetry": "Au", "relative_intensity": null, "raman_active": false, "kinetic_energy": "O 100%"}, {"frequency_cm-1": 291, "symmetry": "B3u (∥ a)", "relative_intensity": 44, "raman_active": false, "kinetic_energy": "O 74%, Co 22%"}, {"frequency_cm-1": 296, "symmetry": "B1u (∥ c)", "relative_intensity": 44, "raman_active": false, "kinetic_energy": "O 80%"}, {"frequency_cm-1": 359, "symmetry": "B2u (∥ b)", "relative_intensity": 100, "raman_active": false, "kinetic_energy": "O 66%, Sb 19%, Co 16%"}, {"frequency_cm-1": 363, "symmetry": "B3u (∥ a)", "relative_intensity": 6, "raman_active": false, "kinetic_energy": "O 39%, Sb 36%, Co 20%"}, {"frequency_cm-1": 375, "symmetry": "B1u (∥ c)", "relative_intensity": 4, "raman_active": false, "kinetic_energy": "O 48%, Sb 27%, Co 18%"}, {"frequency_cm-1": 376, "symmetry": "B3g", "relative_intensity": null, "raman_active": true, "kinetic_energy": "O 100%"}, {"frequency_cm-1": 385, "symmetry": "B1g", "relative_intensity": null, "raman_active": true, "kinetic_energy": "O 99%"}, {"frequency_cm-1": 408, "symmetry": "Ag", "relative_intensity": null, "raman_active": true, "kinetic_energy": "O 100%"}, {"frequency_cm-1": 447, "symmetry": "B2u (∥ b)", "relative_intensity": 23, "raman_active": false, "kinetic_energy": "O 95%", "motion": "stretches Co–O"}, {"frequency_cm-1": 459, "symmetry": "Ag", "relative_intensity": null, "raman_active": true, "kinetic_energy": "O 100%", "motion": "stretches Co–O"}, {"frequency_cm-1": 578, "symmetry": "B2u (∥ b)", "relative_intensity": 32, "raman_active": false, "kinetic_energy": "O 93%", "motion": "stretches Sb–O"}, {"frequency_cm-1": 590, "symmetry": "Ag", "relative_intensity": null, "raman_active": true, "kinetic_energy": "O 100%", "motion": "stretches Sb–O"}, {"frequency_cm-1": 598, "symmetry": "B2g", "relative_intensity": null, "raman_active": true, "kinetic_energy": "O 100%", "motion": "stretches Sb–O and Co–O"}, {"frequency_cm-1": 674, "symmetry": "B1u (∥ c)", "relative_intensity": 45, "raman_active": false, "kinetic_energy": "O 92%", "motion": "stretches Sb–O and Co–O"}, {"frequency_cm-1": 675, "symmetry": "B3u (∥ a)", "relative_intensity": 45, "raman_active": false, "kinetic_energy": "O 92%", "motion": "stretches Sb–O and Co–O"}, {"frequency_cm-1": 763, "symmetry": "Ag", "relative_intensity": null, "raman_active": true, "kinetic_energy": "O 100%", "motion": "stretches Sb–O and Co–O"}]}, "ground_state": {"method": "r²SCAN+U", "program": "dft", "energy_above_hull_meV_per_atom": 0, "magnetic_order": "antiferromagnetic", "kind_of_order_is_decided_in_this_method": false}, "notes_on_the_results": {"notes": ["The Born charges, as means over directions and each element's atoms, are 2.49 for Sr, 3.66 for Co, 4.77 for Sb and −2.30 for O. A line's dipole needn't follow from the mean Born charges, since their principal values run from −3.61 to −1.54 for O.", "The lowest vibration at Γ, at 12i cm⁻¹, is too near zero to tell whether the crystal would distort."]}, "run_times": {"this_property": ["r²SCAN+U finite-difference Γ-point phonons with their ground state (28 atoms, 36 k-points, spin-polarised): 7.2 min on 16 vCPUs (AMD EPYC).", "r²SCAN+U single point with Berry-phase polarisation, 27 runs (28 atoms, 80 k-points, spin-polarised): 17 to 71 s each on 16 vCPUs (AMD EPYC), summing to 24 min.", "HSE06 single point (28 atoms, 12 k-points, spin-polarised): 3.8 min on 16 vCPUs (AMD EPYC).", "HSE06 DFPT permittivity and Born charges with their ground state (28 atoms, 12 k-points, further k-points of its own for the field's response, spin-polarised): 4.2 min on 32 vCPUs (AMD EPYC).", "Together these used 12 vCPU-hours."]}}